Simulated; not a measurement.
{"formula": "Nb14RhGa", "space_group": "Cmmm", "property": "optical response and colour of a metal", "method": {"name": "r²SCAN", "program": "dft", "known_error": "In our tests on 21 metals, its reflectance near 633 nm missed the measured one by 4 percentage points in the median, but by 19 to 28 in copper, TiN and AuAl₂, and in an earlier test by 38 in VN."}, "notes": ["The spectrum is that of independent particles, without local fields or spin–orbit coupling. The free electrons' damping isn't calculated, but taken as 0.1 eV. The transitions between bands are smeared by 0.1 eV, and their lifetimes, which would smooth peaks and dips, are left out.", "A reflectance is a flat surface's at normal incidence, and the colour is that of its mirror reflection in daylight. They and ε are means over polarisations. The film is free-standing and has that mean ε, and the sunlight is AM1.5G. The sphere is far smaller than the wavelength, and a value for a range is a mean over photon energy.", "The lowest plasmon is taken as the first energy at which ε₁ rises through zero with an ε₂ under 2, or under 5 if that zero is sharp. The strongest peak of energy loss can lie far higher. Over 8 eV ε₁ often grazes zero, so the plasmon can be many eV wide, and another zero could have counted. Its energy hasn't been tested against measurement."], "values": {"unscreened_plasma_energy_of_free_electrons_eV": 4.58, "least_unscreened_plasma_energy_over_polarisations_eV": 3.77, "polarisation_of_plasmon_and_onset": "along a", "lowest_plasmon_eV": 11.75, "interband_onset_eV": null, "reflectance_percent": {"450 nm": 55, "550 nm": 62, "633 nm": 65, "650 nm": 66}, "permittivity_at_633_nm": {"ε1": -9.6, "ε2": 26}, "interband_ε2": {"0.5 eV": 157, "0.75 eV": 87, "1 eV": 57, "1.25 eV": 43, "1.5 eV": 35, "2 eV": 25, "3 eV": 18, "5 eV": 16}, "plasmonic_quality_−ε1/ε2_at_633_nm": 0.37, "colour_CIELAB": {"L*": 83, "a*": 0, "b*": 6, "C*": 6}, "sunlight_absorbed_by_an_opaque_piece_percent": 31, "daylight_through_a_10_nm_film_percent": 18, "width_of_hyperbolic_range_eV": 0.0, "absorption_of_a_small_sphere_in_water_um2_per_um3": {"400 to 700 nm": 13, "700 to 1350 nm": 3.2}, "mean_interband_ε2_from_800_to_2500_nm": 68}, "structure": {"cell": {"a": 6.693, "b": 9.161, "c": 9.147}, "sites": [["Nb", "2a", 0, 0, 0], ["Nb", "2b", 0.5, 0, 0], ["Nb", "4e", 0.25, 0.25, 0], ["Nb", "4f", 0.25, 0.25, 0.5], ["Nb", "8n", 0, 0.2451, 0.2577], ["Nb", "8o", 0.2578, 0, 0.2545], ["Rh", "2c", 0.5, 0, 0.5], ["Ga", "2d", 0, 0, 0.5]], "relaxed_in": "r²SCAN", "starting_structure": "a calculated one from the Alexandria database"}, "ground_state": {"method": "r²SCAN", "program": "dft", "energy_above_hull_meV_per_atom": 43, "magnetic_order": "none"}, "notes_on_the_results": {"notes": ["The free electrons' plasma energy is 4.58 eV (5.6 along a, 4.2 along b and 3.8 along c). The plasmon is given for light polarised along a, where the crystal conducts best. With the transitions between bands, the lowest plasmon lies at 11.75 eV, where that polarisation's ε₁ rises through zero and ε₂, with the free electrons' part, is 1.9.", "For light polarised along a, the ε₂ of the transitions between bands is already over 1 at 0.3 eV, the lowest energy that is looked at, so no onset is given. A clear window, in which it stays under 1 just above the plasmon, is looked for only where the plasmon lies under 5 eV.", "At 633 nm, depending on the polarisation, it reflects 67% along a, 63% along b and 66% along c, a contrast of 5 points by the unrounded values.", "The absorption of a small sphere of it in water has no strong, clear peak between 0.5 and 5 eV, but rises to 32 μm² per μm³ by 5 eV. The sphere's plasmon needs ε₁ near −3.5 and a small ε₂.", "From 2.77 eV to 2.88 eV, ε₁ is negative for one polarisation and positive for another. But to count as hyperbolic it has to be larger in size than ε₂ in both, and no such range is 0.05 eV wide. Within that stretch it comes nearest at 2.80 eV, where ε is −4.5 + 17i along a, 0.21 + 19i along b and −1.6 + 18i along c."]}, "run_times": {"this_property": ["r²SCAN single point with independent-particle optics (16 atoms, 240 k-points, 120-point k-mesh for the optics, 267 bands, k·p interpolation between the k-points): 48 s on 16 vCPUs (AMD EPYC)."]}}